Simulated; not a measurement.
{"formula": "Pd2PtAu2", "space_group": "R-3m", "property": "Bader charges", "method": {"name": "r²SCAN, with Bader's analysis of the density", "program": "our DFT code", "known_error": "In our tests on over 100 crystals, our DFT code's and VASP's mean charges of an element differed by 0.01 e in the median, and by about 0.3 e at most, in perchlorates, where our DFT code's match a calculation with all the electrons."}, "notes": ["A Bader charge is not an oxidation state: in a salt it's usually smaller, and in an alloy it also counts how the atoms share the space.", "Our own script averages the atoms' charges, and gives any maximum of the density on a bond between two like atoms of a non-metal or metalloid to those atoms.", "Electrons between the atoms, as in an electride, count as an atom's unless the density has a maximum there.", "The values leave out spin–orbit coupling.", "The remaining notes are on the crystal's structure and ground state.", "The magnetic orders were compared without spin–orbit coupling, which is strong on Pt, and can change which is lowest."], "caution": "The crystal's structure or ground state is in some doubt; see the notes after the results.", "structure": {"cell": {"a": 2.823, "c": 34.812}, "sites": [["Pd", "6c", 0, 0, 0.3977], ["Pt", "3a", 0, 0, 0], ["Au", "6c", 0, 0, 0.2023]], "relaxed_in": "r²SCAN", "starting_structure": "a calculated one from the Alexandria database"}, "values": {"mean_charges_e": {"Pd": 0.08, "Pt": -0.1, "Au": -0.03}, "mean_basin_volumes_Å3": {"Pd": 14.9, "Pt": 16.4, "Au": 17.0}}, "ground_state": {"method": "r²SCAN", "program": "our DFT code", "energy_above_hull_meV_per_atom": 55, "magnetic_order": "antiferromagnetic", "kind_of_order_is_decided_in_this_method": false}, "notes_on_the_results": {"notes": ["The remaining notes are on the crystal's structure and ground state.", "The magnetic order is undecided, since the lowest states are too close to rank with confidence. DFT often gives a metal weak moments that the real one lacks, so this one's may not be real.", "Spin–orbit coupling takes the ground state's density of states at the Fermi level from 0.83 to 1.08 per eV per atom. So large a change may come from a sharp peak, and is then unreliable.", "Spin–orbit coupling takes the ground state's largest spin moment from 0.34 to 0.14 μB."]}, "run_times": {"this_property": ["Our DFT code, r²SCAN single point with Bader charges (10 atoms, 676 k-points, spin-polarised): 51 s on 16 vCPUs (AMD EPYC)."]}}